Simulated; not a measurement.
{"formula": "NaAu(IO3)4", "space_group": "P1", "property": "Mössbauer parameters", "of": {"nucleus": "197Au"}, "method": {"name": "r²SCAN", "program": "dft", "known_error": "Those of linear gold(I) were 11 to 38% too small, and those of square-planar gold(III) up to 1.9 mm/s off, most of all where the measured one is near zero."}, "notes": ["Spin–orbit coupling is left out, which can move the gradients at and beside Au and I. In our tests it moved some heavy elements' by next to nothing, and Bi's in Bi₂Se₃ by over half.", "The remaining notes are on the crystal's structure and ground state.", "A real form can lie above another if it is made at high pressure or temperature. DFT can also misrank two forms, as r²SCAN puts rutile above anatase, and hcp Co above bcc.", "In our tests on compounds of Rh, Ir, Pd, Pt or Au with oxygen or a halogen, the gap in r²SCAN was typically 30 to 50% narrower than HSE06's, which may itself be too wide."], "values": {"sites": {"Au": {"isomer_shift_mm_per_s": null, "quadrupole_splitting_mm_per_s": 1.52, "Vzz_1e21_V_per_m2": 14.1, "asymmetry": 0.29, "Vzz_axis": "at 85° to its shortest bond (to O)"}}}, "structure": {"cell": {"a": 5.56, "b": 7.022, "c": 8.223, "alpha": 106.17, "beta": 95.71, "gamma": 110.17}, "sites": [["Na", "1a", -0.0083, -0.007, 0.0094], ["Au", "1a", 0.2297, 0.0044, 0.464], ["I", "1a", 0.3263, 0.6311, 0.1607], ["I", "1a", 0.331, 0.7065, 0.6967], ["I", "1a", 0.6397, 0.3518, 0.8476], ["I", "1a", 0.708, 0.3058, 0.3309], ["O", "1a", 0.0369, 0.382, 0.0881], ["O", "1a", 0.089, 0.7833, 0.5749], ["O", "1a", 0.1112, 0.7863, 0.2296], ["O", "1a", 0.1803, 0.7228, 0.8811], ["O", "1a", 0.3134, 0.233, 0.691], ["O", "1a", 0.3508, 0.2209, 0.3452], ["O", "1a", 0.4657, 0.6452, 0.3725], ["O", "1a", 0.4893, 0.3127, 0.0283], ["O", "1a", 0.6051, 0.9645, 0.7715], ["O", "1a", 0.6492, 0.6214, 0.8821], ["O", "1a", 0.7081, 0.046, 0.221], ["O", "1a", 0.8456, 0.3395, 0.5509]], "relaxed_in": "r²SCAN", "starting_structure": "a measured one from the Crystallography Open Database"}, "ground_state": {"method": "r²SCAN", "program": "dft", "energy_above_hull_meV_per_atom": 7, "magnetic_order": "none"}, "notes_on_the_results": {"notes": ["The parameters are for atoms at rest. Velocities are for the γ ray of 77.3 keV. The splitting has the sign of eQVzz, for the ground level's tabulated quadrupole moment Q of +547 mb (Stone, IAEA, INDC(NDS)-0833, 2021).", "At Au the isomer shift comes out as +0.67 mm/s.", "By Löwdin's projections in the DFT code, Au's d orbitals hold 8.97 electrons, and dxy + dx²−y² − (dxz + dyz)/2 − dz² is −0.73, with z along the axis of Vzz. These counts move charge from anions to cations, so they compare only between sites with like neighbours, and to about 0.03 electron. A positive imbalance makes Vzz more positive, but uneven p orbitals, which aren't counted, often outweigh it.", "The isomer shift is against a source in Pt, from the density at the nucleus by a straight line that is fitted to the measured shifts of 12 sites. It misses those by nearly a fifth of their range, so the shift isn't given as a value.", "The remaining notes are on the crystal's structure and ground state.", "The crystal lies 7 meV per atom above another structure of this formula, a measured one (COD 4336341) in space group P2_1/c."]}, "run_times": {"this_property": ["r²SCAN single point with electric field gradients (18 atoms, 140 k-points): 1.8 min on 4 vCPUs (Intel Xeon).", "r²SCAN single point (18 atoms, 140 k-points): 28 s on 16 vCPUs (AMD EPYC).", "Together these used 14 vCPU-minutes."]}}